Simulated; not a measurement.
{"formula": "MnGa4", "space_group": "Im-3m", "property": "formation and cohesive energy", "units": {"formation energy": "eV per atom", "cohesive energy": "eV per atom"}, "notes": ["These energies are for 0 K, without zero-point motion, and without spin–orbit coupling unless their method names it.", "The starting structure is a calculated one from the Materials Project, with 5 atoms in the primitive cell.", "Each ground state has the lowest of a few collinear magnetic orders, which needn't be the real crystal's.", "A method without structure_from relaxed the crystal itself. Its time sums all of its runs on this crystal, with any search of magnetic orders. A method with structure_from starts from that ground state, whose runs its time leaves out, and so does one with relaxed_again_from, which then relaxes the crystal by its own method. Runs on elements and free atoms, which many crystals share, are mostly left out too. Machines differ, so like runs' times can differ severalfold. K-points are counted before symmetry."], "calculated": {"the local density approximation": [{"method": "LDA", "program": "our DFT code", "notes": ["Its PAW files were made for PBE, and in tests two programs' LDA formation energies typically differed by 0.01 eV per atom, and by 0.02 in oxides."], "values": {"formation energy": -0.19}, "magnetic_order": "antiferromagnetic", "vCPU_hours": 0.21, "longest_run": "Our DFT code, LDA single point (10 atoms, 256 k-points, spin-polarised, light settings): 27 s on 4 vCPUs (Intel Xeon)"}], "GGAs": [{"method": "AM05", "program": "VASP 6.6.1", "values": {"formation energy": -0.194}, "magnetic_order": "antiferromagnetic", "notes_on_the_results": {"notes": ["Its formation energy is from fcc Mn (space group Fm-3m, not its usual form) and α-Ga (space group Cmce)."]}}, {"method": "BLYP", "program": "our DFT code", "values": {"formation energy": -0.146}, "magnetic_order": "antiferromagnetic", "vCPU_hours": 0.26, "longest_run": "Our DFT code, BLYP single point with band energies (10 atoms, 500 k-points, bands at 55 k-points, spin-polarised): 23 s on 4 vCPUs (Intel Xeon)"}, {"method": "PBE", "program": "our DFT code", "values": {"formation energy": -0.172}, "magnetic_order": "antiferromagnetic", "vCPU_hours": 0.41, "longest_run": "Our DFT code, PBE single point (10 atoms, 500 k-points, spin-polarised): 30 s on 4 vCPUs (Intel Xeon)"}, {"method": "PBEsol", "program": "our DFT code", "values": {"formation energy": -0.184}, "magnetic_order": "antiferromagnetic", "vCPU_hours": 0.19, "longest_run": "Our DFT code, PBEsol single point with band energies (10 atoms, 9×9×9 k-mesh, bands at 68 k-points, spin-polarised): 29 s on 4 vCPUs (Intel Xeon)"}, {"method": "revPBE", "program": "our DFT code", "values": {"formation energy": -0.167}, "magnetic_order": "antiferromagnetic", "vCPU_hours": 0.35, "longest_run": "Our DFT code, revPBE single point (10 atoms, 500 k-points, spin-polarised): 29 s on 4 vCPUs (Intel Xeon)"}, {"method": "RPBE", "program": "our DFT code", "values": {"formation energy": -0.165}, "magnetic_order": "antiferromagnetic", "vCPU_hours": 0.32, "longest_run": "Our DFT code, RPBE single point (10 atoms, 500 k-points, spin-polarised): 33 s on 4 vCPUs (Intel Xeon)"}], "GGAs with dispersion forces": [{"method": "BEEF-vdW", "program": "VASP 6.6.1", "values": {"formation energy": -0.152}, "magnetic_order": "antiferromagnetic"}, {"method": "optB86b-vdW", "program": "VASP 6.6.1", "values": {"formation energy": -0.183}, "magnetic_order": "antiferromagnetic"}, {"method": "optB88-vdW", "program": "VASP 6.6.1", "values": {"formation energy": -0.177}, "magnetic_order": "antiferromagnetic"}, {"method": "PBE+D3", "program": "our DFT code", "values": {"formation energy": -0.189}, "magnetic_order": "antiferromagnetic", "vCPU_hours": 0.21, "longest_run": "Our DFT code, PBE+D3 single point with band energies (10 atoms, 9×9×9 k-mesh, bands at 68 k-points, spin-polarised): 25 s on 4 vCPUs (Intel Xeon)"}, {"method": "rev-vdW-DF2", "program": "VASP 6.6.1", "values": {"formation energy": -0.181}, "magnetic_order": "antiferromagnetic"}, {"method": "revPBE+D3", "program": "our DFT code", "values": {"formation energy": -0.183}, "magnetic_order": "antiferromagnetic", "vCPU_hours": 0.18, "longest_run": "Our DFT code, revPBE+D3 single point (10 atoms, 256 k-points, spin-polarised, light settings): 21 s on 4 vCPUs (Intel Xeon)"}, {"method": "rVV10", "program": "VASP 6.6.1", "values": {"formation energy": -0.151}, "magnetic_order": "antiferromagnetic"}, {"method": "vdW-DF-cx", "program": "VASP 6.6.1", "values": {"formation energy": -0.184}, "magnetic_order": "antiferromagnetic", "notes_on_the_results": {"notes": ["Its formation energy is from antiferromagnetic fcc Mn (space group Fm-3m, not its usual form) and α-Ga (space group Cmce)."]}}, {"method": "vdW-DF2", "program": "VASP 6.6.1", "values": {"formation energy": -0.099}, "magnetic_order": "antiferromagnetic"}, {"method": "vdW-DF3-opt2", "program": "VASP 6.6.1", "values": {"formation energy": -0.182}, "magnetic_order": "antiferromagnetic", "notes_on_the_results": {"notes": ["Its formation energy is from antiferromagnetic fcc Mn (space group Fm-3m, not its usual form) and α-Ga (space group Cmce)."]}}], "meta-GGAs": [{"method": "LAK", "program": "VASP 6.6.1", "values": {"formation energy": -0.055}, "magnetic_order": "antiferromagnetic"}, {"method": "MS2", "program": "VASP 6.6.1", "notes": ["In our tests on magnetic metals, MS2's runs in VASP on one structure settled in states up to 0.17 eV per atom apart."], "values": {"formation energy": -0.176}, "magnetic_order": "antiferromagnetic", "notes_on_the_results": {"notes": ["Its formation energy is from antiferromagnetic distorted δ-Mn (space group I4/mmm, not its usual form) and α-Ga (space group Cmce)."]}}, {"method": "revTPSS", "program": "VASP 6.6.1", "notes": ["In our tests this functional took one or more elements, which it isn't run on, to energies that seem too low by over 0.1 eV per atom. A compound could do the same."], "values": {"formation energy": -0.183}, "magnetic_order": "antiferromagnetic"}, {"method": "r²SCAN", "program": "our DFT code", "values": {"formation energy": -0.14, "cohesive energy": 3.06}, "magnetic_order": "antiferromagnetic", "vCPU_hours": 0.31, "longest_run": "Our DFT code, r²SCAN single point (10 atoms, 256 k-points, spin-polarised, light settings): 21 s on 4 vCPUs (Intel Xeon)", "notes_on_the_results": {"notes": ["Its formation energy is from antiferromagnetic δ-Mn (space group Im-3m, lower in r²SCAN than its usual form) and α-Ga (space group Cmce)."]}}, {"method": "r²SCAN", "program": "VASP 6.6.1", "values": {"formation energy": -0.139, "cohesive energy": 3.06}, "magnetic_order": "antiferromagnetic", "notes_on_the_results": {"notes": ["Its formation energy is from antiferromagnetic δ-Mn (space group Im-3m, lower in r²SCAN than its usual form) and α-Ga (space group Cmce)."]}}, {"method": "r²SCAN+D3", "program": "our DFT code", "values": {"formation energy": -0.149}, "magnetic_order": "antiferromagnetic", "vCPU_hours": 0.45, "longest_run": "Our DFT code, r²SCAN+D3 single point with band energies (10 atoms, 9×9×9 k-mesh, bands at 68 k-points, spin-polarised): 25 s on 16 vCPUs (Intel Xeon)"}, {"method": "r²SCAN+D4", "program": "our DFT code", "values": {"formation energy": -0.147}, "magnetic_order": "antiferromagnetic", "vCPU_hours": 0.43, "longest_run": "Our DFT code, r²SCAN+D4 relaxation (10 atoms, 240 k-points, spin-polarised, 6 steps): 25 s on 16 vCPUs (Intel Xeon)"}, {"method": "r²SCAN+rVV10", "program": "our DFT code", "values": {"formation energy": -0.145, "cohesive energy": 3.26}, "magnetic_order": "antiferromagnetic", "vCPU_hours": 0.69, "longest_run": "Our DFT code, r²SCAN+rVV10 relaxation (10 atoms, 240 k-points, spin-polarised, 6 steps): 62 s on 16 vCPUs (Intel Xeon)", "notes_on_the_results": {"notes": ["Its formation energy is from antiferromagnetic δ-Mn (space group Im-3m, lower in r²SCAN+rVV10 than its usual form) and α-Ga (space group Cmce)."]}}, {"method": "SCAN", "program": "VASP 6.6.1", "values": {"formation energy": -0.134}, "magnetic_order": "antiferromagnetic"}], "hybrid functionals": [{"method": "B3LYP", "program": "our DFT code", "values": {"formation energy": -0.046}, "magnetic_order": "ferrimagnetic", "vCPU_hours": 7.0, "longest_run": "Our DFT code, B3LYP relaxation (10 atoms, 108 k-points, spin-polarised, 5 steps): 8.1 min on 16 vCPUs (AMD EPYC)"}, {"method": "HSE06", "program": "our DFT code", "values": {"formation energy": 0.007}, "magnetic_order": "antiferromagnetic", "vCPU_hours": 5.1, "longest_run": "Our DFT code, HSE06 relaxation (10 atoms, 108 k-points, spin-polarised, 5 steps): 7.0 min on 16 vCPUs (Intel Xeon)"}, {"method": "HSEsol", "program": "our DFT code", "values": {"formation energy": -0.032}, "magnetic_order": "antiferromagnetic", "vCPU_hours": 6.1, "longest_run": "Our DFT code, HSEsol relaxation (10 atoms, 108 k-points, spin-polarised, 4 steps): 7.3 min on 16 vCPUs (Intel Xeon)"}, {"method": "PBE0", "program": "our DFT code", "values": {"formation energy": 0.001}, "magnetic_order": "ferrimagnetic", "vCPU_hours": 9.3, "longest_run": "Our DFT code, PBE0 relaxation (10 atoms, 108 k-points, spin-polarised, 4 steps): 13 min on 16 vCPUs (Intel Xeon)"}, {"method": "r²SCAN0", "program": "our DFT code", "values": {"formation energy": 0.072}, "magnetic_order": "antiferromagnetic", "vCPU_hours": 7.0, "longest_run": "Our DFT code, r²SCAN0 relaxation (10 atoms, 108 k-points, spin-polarised, 6 steps): 10 min on 16 vCPUs (Intel Xeon)"}, {"method": "r²SCANh", "program": "our DFT code", "values": {"formation energy": -0.05}, "magnetic_order": "antiferromagnetic", "vCPU_hours": 4.9, "longest_run": "Our DFT code, r²SCANh relaxation (10 atoms, 108 k-points, spin-polarised, 4 steps): 4.3 min on 16 vCPUs (AMD EPYC)"}]}, "without_a_value": [{"methods": ["PBE+U in our DFT code"], "why": "Our set-up doesn't run it: PBE+U's Hubbard U and elements' energies were fitted to oxides, and don't hold in an alloy."}, {"methods": ["OFR2 in VASP"], "why": "It gave no result. The electrons did not reach self-consistency."}], "notes_on_the_results": {"notes_on_several_methods": [{"methods": ["BLYP", "PBE", "PBEsol", "revPBE", "RPBE", "BEEF-vdW"], "note": "Its formation energy is from α-Mn (space group I-43m, taken as ferrimagnetic, unlike the real metal) and α-Ga (space group Cmce)."}, {"methods": ["optB86b-vdW", "optB88-vdW", "PBE+D3", "rev-vdW-DF2", "revPBE+D3", "rVV10", "vdW-DF2", "revTPSS"], "note": "Its formation energy is from antiferromagnetic γ-Mn (space group I4/mmm, not its usual form) and α-Ga (space group Cmce)."}, {"methods": ["LAK", "r²SCAN+D3", "r²SCAN+D4", "SCAN", "B3LYP", "HSE06", "HSEsol", "PBE0", "r²SCAN0", "r²SCANh"], "note": "Its formation energy is from antiferromagnetic δ-Mn (space group Im-3m, not its usual form) and α-Ga (space group Cmce)."}]}}